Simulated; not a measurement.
{"formula": "Ba6Te5S", "space_group": "C2/m", "property": "electric field gradients and quadrupole couplings", "method": {"name": "r²SCAN+rVV10", "program": "dft", "known_error": "In our tests on 74 crystals, 83 quadrupole couplings of various elements lay typically 10% from the measured ones, and within 25% four times in five, though small ones can be far off."}, "notes": ["The gradients are for atoms at rest. Vzz is the tensor's principal value of largest size. A coupling is the size of eQVzz/h, for the isotope's tabulated quadrupole moment Q (Stone, IAEA, INDC(NDS)-0833, 2021). A site's number counts its element's sites in the structure's order.", "Spin–orbit coupling is left out, which can move the gradients at and beside Te. In our tests it moved some heavy elements' by next to nothing, and Bi's in Bi₂Se₃ by over half.", "The remaining notes are on the crystal's structure and ground state.", "The gap in r²SCAN+rVV10 is typically 20 to 30% too narrow, by our tests.", "With spin–orbit coupling a gap in r²SCAN+rVV10 is usually too narrow, so it needn't be nearer the real one than the gap without."], "caution": "Some of these results are doubtful; see the notes after them.", "structure": {"cell": {"a": 8.474, "b": 14.668, "c": 8.464, "beta": 109.52}, "sites": [["Ba", "4i", 0.263, 0, 0.7421], ["Ba", "8j", 0.2398, 0.3408, 0.7417], ["Te", "2a", 0, 0, 0], ["Te", "4g", 0, 0.3294, 0], ["Te", "4h", 0, 0.1662, 0.5], ["S", "2d", 0, 0.5, 0.5]], "relaxed_in": "r²SCAN+rVV10", "starting_structure": "a calculated one from the Alexandria database"}, "values": {"sites": {"Ba1": {"Vzz_1e21_V_per_m2": 1.9, "asymmetry": 0.28, "isotope": "137Ba", "quadrupole_coupling_size_MHz": 10.9, "highest_NQR_line_MHz": 5.51}, "Ba2": {"Vzz_1e21_V_per_m2": 1.77, "asymmetry": 0.2, "isotope": "137Ba", "quadrupole_coupling_size_MHz": 10.1, "highest_NQR_line_MHz": 5.09}, "Te1": {"Vzz_1e21_V_per_m2": -3.7, "asymmetry": 0.9}, "Te2": {"Vzz_1e21_V_per_m2": -2.24, "asymmetry": 0.1}, "Te3": {"Vzz_1e21_V_per_m2": -1.92, "asymmetry": 0.02}, "S": {"Vzz_1e21_V_per_m2": 0.107, "asymmetry": 0.02, "Vzz_axis": "at 28° to its shortest bond (to Ba)", "isotope": "33S", "quadrupole_coupling_size_MHz": 0.18, "highest_NQR_line_MHz": 0.09}}}, "ground_state": {"method": "r²SCAN+rVV10", "program": "dft", "energy_above_hull_meV_per_atom": 23, "magnetic_order": "none"}, "notes_on_the_results": {"notes": ["By Löwdin's projections, S's p orbital along the axis of Vzz holds 1.63 electrons, and the two across it 1.63 each on average. These counts move charge from anions to cations, so they compare only between sites with like neighbours, and to about 0.03 electron. In our tests an imbalance of under 0.2 electron followed the gradient poorly.", "Where the asymmetry is near 1, Vzz's sign and axis say little."]}, "run_times": {"this_property": ["r²SCAN+rVV10 single point with electric field gradients (12 atoms, 100 k-points): 14 s on 16 vCPUs (AMD EPYC).", "r²SCAN+rVV10 single point (12 atoms, 100 k-points): 19 s on 16 vCPUs (AMD EPYC).", "Together these used 8.8 vCPU-minutes."]}}